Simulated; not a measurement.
{"formula": "CaCu3O(PO4)3", "space_group": "P2_1/m", "property": "Bader charges", "method": {"name": "r²SCAN, with Bader's analysis of the density", "program": "our DFT code", "known_error": "In our tests on over 100 crystals, our DFT code's and VASP's mean charges of an element differed by 0.01 e in the median, and by about 0.3 e at most, in perchlorates, where our DFT code's match a calculation with all the electrons."}, "notes": ["Sites are numbered by element in the order of the structure's list, and are given only where an element's atoms differ by 0.05 e or more.", "A range is over the atoms of one site, which the magnetic order or its distortion makes unlike.", "A Bader charge is not an oxidation state: in a salt it's usually smaller, and in an alloy it also counts how the atoms share the space.", "Our own script averages the atoms' charges, and gives any maximum of the density on a bond between two like atoms of a non-metal or metalloid to those atoms.", "The remaining notes are on the crystal's structure and ground state.", "r²SCAN can choose the wrong magnetic order, or give one to a crystal that really has none."], "caution": "The crystal's structure or ground state is in some doubt; see the notes after the results.", "structure": {"cell": {"a": 7.391, "b": 6.222, "c": 10.077, "beta": 100.01}, "sites": [["Ca", "2e", 0.3314, 0.25, 0.7991], ["Cu", "2a", 0, 0, 0], ["Cu", "2e", 0.3579, 0.25, 0.2005], ["Cu", "2e", 0.7789, 0.25, 0.4384], ["P", "2e", 0.2074, 0.25, 0.4812], ["P", "2e", 0.6859, 0.25, 0.1122], ["P", "2e", 0.7457, 0.25, 0.7632], ["O", "2e", 0.0194, 0.25, 0.3881], ["O", "2e", 0.1138, 0.25, 0.1084], ["O", "2e", 0.3519, 0.25, 0.3907], ["O", "2e", 0.4878, 0.25, 0.0339], ["O", "2e", 0.6431, 0.25, 0.258], ["O", "2e", 0.8123, 0.25, 0.6301], ["O", "2e", 0.9254, 0.25, 0.8743], ["O", "4f", 0.2098, 0.5437, 0.9087], ["O", "4f", 0.2368, 0.0602, 0.5819], ["O", "4f", 0.378, 0.5615, 0.2107]], "relaxed_in": "r²SCAN", "starting_structure": "a calculated one from the Materials Project"}, "values": {"mean_charges_e": {"Ca": 1.69, "Cu": 1.53, "P": 3.87, "O": -1.38}, "charges_of_unlike_sites_e": {"O1": -1.32, "O2": {"from": -0.9, "to": -0.84}, "O3": -1.38, "O4": -1.42, "O5": -1.38, "O6": -1.48, "O7": -1.37, "O8": -1.46, "O9": -1.43, "O10": -1.45}, "mean_basin_volumes_Å3": {"Ca": 12.2, "Cu": 8.2, "P": 2.8, "O": 14.1}}, "ground_state": {"method": "r²SCAN", "program": "our DFT code", "energy_above_hull_meV_per_atom": 91, "magnetic_order": "antiferromagnetic"}, "notes_on_the_results": {"notes": ["The remaining notes are on the crystal's structure and ground state.", "A non-collinear magnetic order, of which none was calculated, is likely to be lower.", "In its magnetic order, a distortion shifts atoms by up to 0.05 Å, which is averaged out in the structure that is given.", "Without a U, the gap in r²SCAN of a compound with moments on an open d shell can be several times too narrow."]}, "run_times": {"this_property": ["Our DFT code, r²SCAN single point with Bader charges (80 atoms, 48 k-points, spin-polarised): 19 min on 16 vCPUs (Intel Xeon)."]}}